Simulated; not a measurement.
{"formula": "HfTiFe4", "space_group": "F-43m", "property": "magnetic moments under pressure", "method": {"name": "r²SCAN, from cells of slightly less and more volume with the shape and atoms relaxed, at 0 K", "program": "dft", "known_error": "In our tests of r²SCAN on three strongly magnetic metals, the net moment's fall with pressure was within 12% of the measured one in two of them, but three times too small in YFe₂, and in 29 crystals whose d ln m/d ln V was 1 or more, another meta-GGA found no magnetic order in half, and typically differed by a factor of two in the rest."}, "notes": ["The values leave out spin–orbit coupling.", "The remaining notes are on the crystal's structure and ground state.", "r²SCAN can give a metal moments that are too large, or that the real one lacks, and can choose the wrong order."], "caution": "The crystal's structure or ground state is in some doubt; see the notes after the results.", "values": {"log_moment_slope_with_log_volume": 1.11, "hydrostatic_bulk_modulus_GPa": 150}, "structure": {"cell": {"a": 6.934}, "sites": [["Hf", "4a", 0, 0, 0], ["Ti", "4c", 0.25, 0.25, 0.25], ["Fe", "16e", 0.6248, 0.6248, 0.6248]], "relaxed_in": "r²SCAN", "starting_structure": "a calculated one from the Alexandria database"}, "ground_state": {"method": "r²SCAN", "program": "dft", "energy_above_hull_meV_per_atom": 0, "magnetic_order": "ferrimagnetic"}, "notes_on_the_results": {"notes": ["With 2% less and more volume (steps of 0.02 in ln V), and the shape and atoms relaxed, in the same magnetic order, the pressure changes by +3.12 and −2.87 GPa, which is a bulk modulus of 150 GPa.", "The integral of the spin density's size, which is 2.15 μB per atom, changes by −2.27% when squeezed and by +2.19% when stretched, so d ln m/d ln V is 1.11. The net moment changes by −0.105 and +0.099 μB per formula unit.", "The remaining notes are on the crystal's structure and ground state.", "Learned potentials relaxed some other structures of this formula and put them higher, and DFT didn't calculate them, so one may still be lower."]}, "run_times": {"this_property": ["r²SCAN relaxation in a fixed cell, 3 runs (6 atoms, 1,024 k-points, spin-polarised): from 10 s (1 step) to 12 s (3 steps) on 16 vCPUs (AMD EPYC), summing to 33 s."]}}